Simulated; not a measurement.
{"material": "Cr(110) on VC(001) (rock salt structure)", "family": "metal films on conducting carbides and nitrides", "design": {"metal": "Cr(110)", "substrate": "VC(001)"}, "interface": "Cr(110) on VC(001) (rock salt structure)", "metal_structure": "bcc", "model": "A clean film on a clean face, at 0 K. It is strained to a common cell with at least six of its atoms to a layer, and never to a smaller one or a multiple of that, even where the two lattices match, so it usually meets the face at many different sites. The work of adhesion is the work to part them, or twice the metal's surface energy if that is less. The contact angle follows from it by the Young–Dupré equation.", "method": "r²SCAN+rVV10 with PAW at 450 eV, in our DFT code. The learned potential PET-MAD searched for the face's reconstruction and the film's placing, and DFT relaxed the lowest that it found, with the ceramic's lower half held and the film's outer layers rigid. There is no dipole correction. Each material's crystal and surface energy, and an insulator's band edges, were calculated once beforehand, and aren't among this design's timed runs.", "check_against_measurements": {"summary": "The work of adhesion was compared with published wetting, mostly read at second hand (Samsonov 1980, Xiao 1996, Nicholas 1998, Frage 2002, and others). Nearly all is of liquid drops, whose works were divided by 0.78, the median ratio of the liquids' measured tensions to the calculated surface energies. Only six pairs on these crystals were scored, too few for a verdict. Changes between Ag, Cu, Co and Ni on TiN were 0.89 J/m² off, against 1.68 for predicting none. The one change of substrate was 2.7 J/m² off, against a single doubtful angle for Co on ZrN, so the least change is supported only for a change of metal. On TiN and TiC, Ag, Cu, Co and Sn came out 0.5 to 1.2 J/m² too high. Pairs that reacted in the laboratory or were disputed were left out, though some are allowed here, such as Co on TiC. The angle was not scored, and the height is unchecked. Those six are all on the rock salt structure. Two that were found later, Cu on Mo₂C and Ag on Ti₂SnC, were missed by 0.1 and 0.2 J/m². The second was calculated to wet fully, so its value is just twice silver's surface energy. The other structures are unchecked, as are films of Sb, Bi and compounds.", "properties": {"work of adhesion": {"bar": "missed, with an error in a change of 1.30 J/m² where at most 0.45 was allowed, on 4 independent changes where 8 were needed", "least_change_taken_as_resolved": "1.5 J/m²"}}}, "warnings": ["This method makes chromium far too magnetic, with 2.4 to 2.8 μB inside test films and a lattice constant of 2.945 Å in our DFT code, and 2.7 μB and 2.950 Å for the crystal in VASP, against a measured 0.62 μB and 2.884 Å (as quoted by Harris-Lee et al. 2021, arXiv:2103.02532). Held nonmagnetic, in cells of other strains, its surface energy was a quarter higher, and its work to part about 0.1 J/m² higher on three oxides and 1.0 higher on one nitride. So its values needn't be real chromium's.", "The pair was screened for reactions by a potential with no spin, which can miss this metal's."], "work_of_adhesion_J_per_m2": 3.4, "work_to_part_J_per_m2": 3.4, "work_to_part_before_sides_relax_J_per_m2": 4.66, "work_to_part_by_PET_MAD_J_per_m2": 4.37, "contact_angle_degrees": 85, "metal_surface_energy_J_per_m2": 3.13, "ceramic_surface_energy_mean_of_both_faces_J_per_m2": 1.71, "first_layer_above_highest_ceramic_atom_angstrom": 1.52, "first_layer_to_nearest_ceramic_atom": {"Cr–C": {"least_angstrom": 2.05, "mean_angstrom": 2.13}, "Cr–V": {"least_angstrom": 2.43, "mean_angstrom": 2.6}}, "area_angstrom2": 77.1, "film_principal_strains": [0.0539, -0.0064], "angle_as_laid_between_film_shortest_in_plane_bond_and_face_shortest_repeat_degrees": 16.7, "k_mesh": [3, 3, 1], "structure_relaxed_by_PET_MAD": {"cell_angstrom": [[-8.779, 0.0, 0.0], [-2.926, -8.779, 0.0], [0.0, 0.0, 25.192]], "elements": ["C", "C", "C", "C", "C", "C", "C", "C", "C", "V", "V", "V", "V", "V", "V", "V", "V", "V", "C", "C", "C", "C", "C", "C", "C", "C", "C", "V", "V", "V", "V", "V", "V", "V", "V", "V", "C", "C", "C", "C", "C", "C", "C", "C", "C", "V", "V", "V", "V", "V", "V", "V", "V", "V", "C", "C", "C", "C", "C", "C", "C", "C", "C", "V", "V", "V", "V", "V", "V", "V", "V", "V", "Cr", "Cr", "Cr", "Cr", "Cr", "Cr", "Cr", "Cr", "Cr", "Cr", "Cr", "Cr", "Cr", "Cr", "Cr", "Cr", "Cr", "Cr", "Cr", "Cr", "Cr", "Cr", "Cr", "Cr", "Cr", "Cr", "Cr", "Cr", "Cr", "Cr", "Cr", "Cr", "Cr", "Cr", "Cr", "Cr", "Cr", "Cr", "Cr", "Cr", "Cr", "Cr", "Cr", "Cr", "Cr", "Cr", "Cr", "Cr"], "positions_angstrom": [[-7.316, -4.39, 5.5], [-7.316, -1.464, 5.5], [-4.39, -4.39, 5.5], [-4.39, -1.464, 5.5], [-7.316, -7.316, 5.5], [-1.464, -4.39, 5.5], [-1.464, -1.464, 5.5], [-4.39, -7.316, 5.5], [-10.242, -7.316, 5.5], [-8.779, -5.853, 5.676], [-8.779, -2.926, 5.676], [-5.853, -5.853, 5.676], [-5.853, -2.926, 5.676], [-5.853, -0.0, 5.676], [-2.927, -5.853, 5.676], [-2.927, -2.926, 5.676], [-2.927, -0.0, 5.676], [-0.0, -0.0, 5.676], [-8.779, -5.852, 7.616], [-8.779, -2.926, 7.616], [-5.852, -5.852, 7.616], [-5.852, -2.926, 7.616], [-8.779, -8.778, 7.616], [-2.926, -5.852, 7.616], [-2.926, -2.926, 7.616], [-5.852, -8.778, 7.616], [-2.926, -8.778, 7.616], [-7.316, -4.389, 7.616], [-7.316, -1.463, 7.616], [-4.389, -4.389, 7.616], [-4.389, -1.463, 7.616], [-7.316, -7.316, 7.616], [-1.463, -4.389, 7.616], [-1.463, -1.463, 7.616], [-4.389, -7.316, 7.616], [-10.242, -7.316, 7.616], [-7.309, -4.368, 9.655], [-7.294, -1.468, 9.701], [-4.4, -4.38, 9.692], [-4.39, -1.466, 9.734], [-7.304, -7.329, 9.692], [-1.479, -4.379, 9.652], [-1.486, -1.464, 9.702], [-4.395, -7.342, 9.656], [-10.224, -7.331, 9.652], [-8.762, -5.851, 9.649], [-8.794, -2.899, 9.7], [-5.854, -5.852, 9.665], [-5.841, -2.915, 9.583], [-5.822, -0.019, 9.595], [-2.942, -5.853, 9.648], [-2.961, -2.909, 9.595], [-2.942, -0.012, 9.585], [0.016, -0.027, 9.699], [-8.79, -5.822, 11.754], [-8.852, -2.938, 11.979], [-5.85, -5.852, 12.021], [-5.929, -3.057, 12.5], [-5.832, -0.102, 12.349], [-2.911, -5.884, 11.755], [-2.945, -2.826, 12.348], [-2.85, 0.13, 12.494], [0.078, 0.009, 11.978], [-7.416, -4.361, 11.613], [-7.319, -1.441, 11.681], [-4.414, -4.529, 11.674], [-4.385, -1.461, 11.746], [-7.283, -7.172, 11.674], [-1.5, -4.446, 11.6], [-1.456, -1.486, 11.681], [-4.284, -7.343, 11.613], [-10.199, -7.26, 11.602], [-11.492, -6.059, 13.711], [-7.548, -8.13, 13.791], [-12.542, -8.97, 13.77], [-8.628, -10.491, 13.918], [-13.23, -11.986, 13.767], [-6.341, -4.739, 13.766], [-4.159, -3.563, 13.79], [-8.987, -5.65, 13.709], [-5.357, -6.971, 13.766], [-10.178, -8.493, 13.768], [-5.997, -9.985, 13.92], [-10.862, -11.514, 13.77], [-4.622, -5.473, 15.681], [-9.512, -6.98, 15.629], [-5.613, -8.411, 15.778], [-10.543, -9.876, 15.709], [-6.572, -11.34, 15.774], [-8.498, -4.102, 15.654], [-10.971, -4.727, 15.627], [-7.08, -6.234, 15.683], [-11.985, -7.605, 15.656], [-8.058, -9.144, 15.774], [-12.863, -10.61, 15.709], [-9.018, -12.08, 15.778], [-11.463, -6.22, 17.609], [-7.561, -7.683, 17.609], [-12.438, -9.146, 17.609], [-8.537, -10.609, 17.609], [-13.414, -12.072, 17.609], [-6.586, -4.757, 17.609], [-4.147, -4.025, 17.61], [-9.024, -5.488, 17.61], [-5.123, -6.951, 17.61], [-10.0, -8.414, 17.61], [-6.098, -9.878, 17.61], [-10.975, -11.341, 17.61], [-4.635, -5.488, 19.692], [-9.512, -6.951, 19.692], [-5.61, -8.414, 19.692], [-10.488, -9.878, 19.692], [-6.586, -11.341, 19.692], [-8.537, -4.025, 19.692], [-10.975, -4.757, 19.692], [-7.074, -6.22, 19.692], [-11.95, -7.683, 19.692], [-8.049, -9.146, 19.692], [-12.926, -10.609, 19.692], [-9.024, -12.072, 19.692]]}, "structure_relaxed_by_DFT": {"cell_angstrom": [[-8.779, 0.0, 0.0], [-2.926, -8.779, 0.0], [0.0, 0.0, 25.192]], "elements": ["C", "C", "C", "C", "C", "C", "C", "C", "C", "V", "V", "V", "V", "V", "V", "V", "V", "V", "C", "C", "C", "C", "C", "C", "C", "C", "C", "V", "V", "V", "V", "V", "V", "V", "V", "V", "C", "C", "C", "C", "C", "C", "C", "C", "C", "V", "V", "V", "V", "V", "V", "V", "V", "V", "C", "C", "C", "C", "C", "C", "C", "C", "C", "V", "V", "V", "V", "V", "V", "V", "V", "V", "Cr", "Cr", "Cr", "Cr", "Cr", "Cr", "Cr", "Cr", "Cr", "Cr", "Cr", "Cr", "Cr", "Cr", "Cr", "Cr", "Cr", "Cr", "Cr", "Cr", "Cr", "Cr", "Cr", "Cr", "Cr", "Cr", "Cr", "Cr", "Cr", "Cr", "Cr", "Cr", "Cr", "Cr", "Cr", "Cr", "Cr", "Cr", "Cr", "Cr", "Cr", "Cr", "Cr", "Cr", "Cr", "Cr", "Cr", "Cr"], "positions_angstrom": [[-7.316, -4.39, 5.5], [-7.316, -1.464, 5.5], [-4.39, -4.39, 5.5], [-4.39, -1.464, 5.5], [-7.316, -7.316, 5.5], [-1.464, -4.39, 5.5], [-1.464, -1.464, 5.5], [-4.39, -7.316, 5.5], [-10.242, -7.316, 5.5], [-8.779, -5.853, 5.676], [-8.779, -2.926, 5.676], [-5.853, -5.853, 5.676], [-5.853, -2.926, 5.676], [-5.853, -0.0, 5.676], [-2.927, -5.853, 5.676], [-2.927, -2.926, 5.676], [-2.927, -0.0, 5.676], [-0.0, -0.0, 5.676], [-8.779, -5.852, 7.616], [-8.779, -2.926, 7.616], [-5.852, -5.852, 7.616], [-5.852, -2.926, 7.616], [-8.779, -8.778, 7.616], [-2.926, -5.852, 7.616], [-2.926, -2.926, 7.616], [-5.852, -8.778, 7.616], [-2.926, -8.778, 7.616], [-7.316, -4.389, 7.616], [-7.316, -1.463, 7.616], [-4.389, -4.389, 7.616], [-4.389, -1.463, 7.616], [-7.316, -7.316, 7.616], [-1.463, -4.389, 7.616], [-1.463, -1.463, 7.616], [-4.389, -7.316, 7.616], [-10.242, -7.316, 7.616], [-7.311, -4.369, 9.663], [-7.298, -1.46, 9.713], [-4.399, -4.386, 9.7], [-4.39, -1.463, 9.76], [-7.306, -7.318, 9.699], [-1.478, -4.377, 9.672], [-1.481, -1.466, 9.712], [-4.394, -7.336, 9.662], [-10.227, -7.327, 9.672], [-8.764, -5.869, 9.622], [-8.792, -2.908, 9.644], [-5.852, -5.852, 9.633], [-5.831, -2.911, 9.589], [-5.817, -0.022, 9.597], [-2.941, -5.836, 9.621], [-2.963, -2.904, 9.598], [-2.948, -0.015, 9.591], [0.013, -0.018, 9.644], [-8.79, -5.81, 11.749], [-8.823, -2.924, 11.924], [-5.853, -5.853, 11.919], [-5.866, -3.037, 12.364], [-5.843, -0.058, 12.316], [-2.915, -5.894, 11.749], [-2.936, -2.868, 12.312], [-2.917, 0.107, 12.353], [0.044, -0.002, 11.921], [-7.393, -4.332, 11.583], [-7.336, -1.437, 11.665], [-4.421, -4.53, 11.655], [-4.388, -1.461, 11.74], [-7.284, -7.175, 11.654], [-1.483, -4.427, 11.6], [-1.444, -1.488, 11.663], [-4.312, -7.374, 11.583], [-10.222, -7.277, 11.6], [-11.576, -6.09, 13.79], [-7.573, -8.083, 13.89], [-12.508, -8.989, 13.866], [-8.655, -10.518, 13.971], [-13.278, -12.017, 13.896], [-6.364, -4.728, 13.866], [-4.132, -3.617, 13.887], [-8.908, -5.613, 13.79], [-5.339, -6.983, 13.865], [-10.13, -8.463, 13.898], [-5.972, -9.959, 13.971], [-10.894, -11.497, 13.865], [-4.623, -5.458, 15.946], [-9.525, -6.971, 15.912], [-5.615, -8.42, 15.994], [-10.521, -9.874, 15.974], [-6.567, -11.313, 16.006], [-8.495, -4.062, 15.941], [-10.957, -4.732, 15.911], [-7.08, -6.246, 15.946], [-11.986, -7.642, 15.942], [-8.062, -9.168, 16.007], [-12.886, -10.609, 15.973], [-9.013, -12.063, 15.995], [-11.46, -6.218, 18.045], [-7.558, -7.681, 18.045], [-12.435, -9.144, 18.045], [-8.534, -10.607, 18.045], [-13.411, -12.07, 18.045], [-6.583, -4.755, 18.045], [-4.144, -4.023, 18.045], [-9.021, -5.486, 18.045], [-5.12, -6.949, 18.045], [-9.997, -8.412, 18.045], [-6.095, -9.875, 18.045], [-10.972, -11.338, 18.045], [-4.632, -5.486, 20.128], [-9.509, -6.949, 20.128], [-5.607, -8.412, 20.128], [-10.484, -9.876, 20.128], [-6.583, -11.339, 20.128], [-8.534, -4.023, 20.128], [-10.972, -4.754, 20.128], [-7.07, -6.218, 20.128], [-11.948, -7.681, 20.128], [-8.046, -9.144, 20.128], [-12.923, -10.607, 20.128], [-9.021, -12.07, 20.128]]}, "notes_on_the_results": {"warnings": ["The ceramic's highest atom, from which the height is taken, is one C that stands 0.58 Å higher than the top of the bare face. It needn't have risen alone."]}, "run_times": ["search of a film's placings with PET-MAD (120 atoms): 118 s on 16 vCPUs (AMD EPYC).", "r²SCAN+rVV10 relaxation of a slab in our DFT code (120 atoms): 494 s on 60 vCPUs (AMD EPYC).", "r²SCAN+rVV10 relaxation of a slab in our DFT code, 5 runs (48 to 72 atoms): 66 to 345 s each on 16 vCPUs (AMD EPYC, Intel Xeon)."]}